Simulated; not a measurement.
{"formula": "TaPt3", "space_group": "Pmmn", "property": "vacancy", "of": {"defect": "Pt vacancy", "site": ["Pt", "2b", 0.25, 0.75, 0.1581], "charge": 0}, "method": {"name": "r²SCAN supercell, relaxed in a fixed cell", "program": "dft", "known_error": "In 25 pure metals the vacancy's energy was 0.3 eV from the measured one on average and up to 1.1 eV off; no alloy or metallic compound was checked, and of magnetic compounds only two oxides, whose O vacancies were 0.3 and 0.9 eV too high."}, "notes": ["It is in a supercell of 64 atoms that repeats every 10.7 Å.", "In the compound the chemical potential of Pt is at most its element's, and wherever it is lower, the vacancy costs less by as much.", "An element's sites are numbered in the order in which the structure lists them.", "The values leave out spin–orbit coupling."], "structure": {"origin_choice": 2, "cell": {"a": 4.584, "b": 5.563, "c": 4.892}, "sites": [["Ta", "2a", 0.25, 0.25, 0.1596], ["Pt", "2b", 0.25, 0.75, 0.1581], ["Pt", "4e", 0.25, -0.0001, 0.6658]], "relaxed_in": "r²SCAN", "starting_structure": "a measured one from the Crystallography Open Database"}, "values": {"formation_energy_with_its_atom_put_in_its_element_eV": 1.41, "the_same_with_no_atom_moved_eV": 1.65, "element_as": "fcc Pt (space group Fm-3m)", "change_of_net_moment_muB": 0.0}, "ground_state": {"method": "r²SCAN", "program": "dft", "energy_above_hull_meV_per_atom": 0, "magnetic_order": "none"}, "notes_on_the_results": {"notes": ["Of the sites that DFT relaxed, the cheapest is Pt1.", "Relaxing moves the nearest atoms: 4 Ta by 0.04 Å inwards on average; 8 Pt by 0.06 Å inwards on average.", "A learned potential (PET-OMat) gave DFT its first guesses, and found no other low minimum by pushing the atoms around this vacancy. Also relaxed: Pt2, 0.66 eV higher (its largest move is Pt's 0.09 Å). That comparison is only on the relaxation's coarser k-points."]}, "run_times": {"this_property": ["The learned potential PET-OMat, relaxations of a supercell with a vacancy (63 atoms, 2 defect positions): 29 s on 16 vCPUs (Intel Xeon).", "r²SCAN relaxation in a fixed cell, 3 runs (16 k-points): from 53 s (64 atoms, 4 steps) to 74 s (63 atoms, 5 steps) on 16 vCPUs (AMD EPYC), summing to 3.0 min.", "r²SCAN single point, 8 runs: from 13 s (8 atoms, 1,512 k-points) to 3.6 min (63 atoms, 189 k-points) on 16 vCPUs (AMD EPYC), summing to 12 min.", "r²SCAN single point (8 atoms, 128 k-points): 8 s on 4 vCPUs (AMD EPYC).", "Together these used 4.1 vCPU-hours.", "Its runs, timed or not, include those on the perfect crystal, but not any shared ones behind its element's energy."]}}